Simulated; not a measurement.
{"formula": "Ag2CrO4", "space_group": "Fd-3m", "property": "lattice thermal conductivity", "of": {"temperature_K": 300}, "method": {"name": "the phonons' Boltzmann equation with three-phonon, four-phonon and isotope scattering, and wave-like tunnelling between branches, on forces from r²SCAN", "program": "The DFT code, phono3py 4.13 and FourPhonon 1.3, with our own scripts for the force constants", "known_error": "In our tests near 300 K, some in PBEsol, crystals that were too anharmonic for this method or had imaginary modes came out at 0.3 to 4 times the measured value."}, "notes": ["The crystal is taken as perfectly ordered, and any mixing of its elements on one kind of site, as in a solid solution, would usually lower the conductivity, and greatly if their masses differ widely.", "Wavevectors q are in the reciprocal axes of the conventional cell.", "The remaining notes are on the crystal's structure and ground state.", "The gap in r²SCAN is typically 20 to 30% too narrow, by our tests."], "caution": "Some of these results are doubtful; see the notes after them.", "values": {"conductivity_W_per_m_K": null}, "structure": {"origin_choice": 2, "cell": {"a": 8.991}, "sites": [["Ag", "16c", 0, 0, 0], ["Cr", "8b", 0.375, 0.375, 0.375], ["O", "32e", 0.2686, 0.2686, 0.2686]], "relaxed_in": "r²SCAN", "starting_structure": "a guess, made by putting other elements into another crystal's structure, and relaxing or resizing it with learned potentials"}, "ground_state": {"method": "r²SCAN", "program": "dft", "energy_above_hull_meV_per_atom": 0, "magnetic_order": "none"}, "notes_on_the_results": {"notes": ["The conductivity isn't settled, since at 300 K the calculated widths of its phonons are on average 8.4% of their frequencies, and we trust this perturbation theory only up to 8%. The fitted force constants give no imaginary phonon.", "The solution itself came to 1.17 W/(m K), as a mean over directions. That and the figures below may be far off, and count as no values. In our tests, crystals that were too anharmonic mostly came out at 0.4 to 0.9 times their measured conductivities, but CuI at 4 times. The force constants were fitted to the forces in 44 randomly displaced supercells, with Born charges found by perturbation theory with r²SCAN.", "The heat capacity is 2.55 MJ/(m³ K). In displacements as large as classical thermal motion's, the cubic forces are 17% of the harmonic ones. The strongest bonds set that figure, which says little of a loosely held atom. Over all the modes, most of which carry little heat, the phonons' widths are on average 8.4% of their frequencies. Four-phonon collisions make 26% of the scattering of those that carry the heat.", "Half of the heat is carried by phonons below 55 cm⁻¹, and nine tenths below 350, in a spectrum that reaches 899 and whose widest gap runs from 388 to 808. Half is carried by free paths of over 1.8 nm, in modes that hold 5.3% of the heat capacity. Half is carried by phonons that are faster than 1.4 km/s, and half by those that live longer than 1.4 ps. These medians follow whichever modes still carry the heat, so more scattering can raise them.", "By frequency, in steps of 50 cm⁻¹ from zero, the shares of the heat are 44, 27, 11, 6, 0, 0, 3 and 6%, with 4% above 400. By branch, counted from the lowest at each wavevector, the first 6 carry 13, 14, 23, 4, 2 and 2%, and the other 36 together 42%.", "These are the 8 modes with the largest shares of the heat on this mesh of 729 wavevectors, each with its number of equivalent wavevectors, its frequency, speed and lifetime, and their joint share: branch 3 at q = (1/9, 1/9, 1/9), ×8, 30 cm⁻¹, 4.0 km/s, 8.9 ps, 9.1%; branch 3 at q = (2/9, 0, 0), ×6, 35 cm⁻¹, 4.3 km/s, 4.8 ps, 4.0%; branch 3 at q = (1/3, 1/9, 1/9), ×24, 55 cm⁻¹, 3.2 km/s, 1.9 ps, 2.6%; branch 3 at q = (2/9, 2/9, 0), ×12, 47 cm⁻¹, 3.3 km/s, 3.1 ps, 2.5%; branch 1 at q = (1/9, 1/9, 1/9), ×8, 11 cm⁻¹, 1.5 km/s, 15 ps, 2.2%; branch 2 at q = (1/9, 1/9, 1/9), ×8, 11 cm⁻¹, 1.5 km/s, 15 ps, 2.2%; branch 2 at q = (1/3, 1/9, 1/9), ×24, 21 cm⁻¹, 1.5 km/s, 4.8 ps, 1.5%; branch 1 at q = (2/9, 0, 0), ×6, 13 cm⁻¹, 1.4 km/s, 17 ps, 1.5%. The modes nearest Γ also stand for the longer waves that the mesh misses, so their shares, and those of the lowest frequencies, depend on the mesh. The four-phonon rates are sampled at random, so the lifetime and share of a mode that is scattered mostly that way can be far off.", "It would be 24% higher without four-phonon scattering, the same with one isotope of each element, and 1% higher by relaxation times. Tunnelling between modes gives 40% of it, or 0.47 W/(m K), which is left out of the shares of the heat above. Our own correction for the longest sound waves, which phono3py's mesh samples poorly, gives 6% of the conductivity. In grains of 100 nm, whose walls scatter every phonon, it is 1.12 W/(m K), or 96% as much. That includes 0.47 W/(m K) of tunnelling, which was calculated again with the walls' scattering added to the modes' widths. Of the heat in those grains, tunnelling aside, half is carried below 60 cm⁻¹ and nine tenths below 356, and the lowest three branches carry 46%. Tunnelling isn't calculated again for the mean values without four-phonon scattering and with one isotope of each element, but is held at 0.47 W/(m K).", "By the fitted force constants, the lowest optical mode at Γ is 58 cm⁻¹, with 94% of its kinetic energy on Ag; and the lowest mode of the waves that double the cell, at X, is 34 cm⁻¹, moving the atoms mostly across the wavevector, with 77% of its kinetic energy on Ag and 14% on O. Under 40 cm⁻¹ the fit can be off by tens of cm⁻¹, and can hide a weak instability. A mode can be low because its atoms are heavy, so these shares needn't show which atom is held most loosely.", "At 300 K its phonons are strongly damped. Heat then also shifts their frequencies, which is left out, and can change the value by a third or more.", "A separate calculation of its harmonic spectrum, by frozen waves, found no imaginary mode at its own wavevectors."]}, "run_times": {"this_property": ["Drawing of randomly displaced supercells: 1 s on 4 vCPUs (Intel Xeon).", "r²SCAN single point, 40 runs: from 11 s (56 atoms, 12 k-points) to 58 s (70 atoms, 3×3×3 k-mesh) on 16 vCPUs (AMD EPYC), summing to 11 min.", "r²SCAN single point, 8 runs (42 atoms, 12 k-points): 16 to 29 s each on 4 vCPUs (AMD EPYC), summing to 3.4 min.", "r²SCAN DFPT permittivity and Born charges with their ground state (14 atoms, 5×5×5 k-mesh, further k-points of its own for the field's response): 14 s on 16 vCPUs (AMD EPYC).", "phono3py and FourPhonon, phonon Boltzmann transport with three-phonon scattering and randomly sampled four-phonon processes, after a fit of force constants to given forces (14 atoms, 729 three-phonon q-points): 96 s on 16 vCPUs (AMD EPYC).", "Together these used 3.7 vCPU-hours."]}}